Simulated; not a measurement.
{"formula": "HfO2", "space_group": "P4_2/nmc", "property": "a dopant's or impurity's charge states, levels and formation energy", "of": {"defect": "interstitial K"}, "series": ["Guests between the atoms in HfO2 (P4_2/nmc)", "K between the atoms in different crystals"], "results": {"r²SCAN": {"method": {"name": "r²SCAN supercell at one k-point, searched from several starting structures in PBEsol, corrected for its size, and set against HSE06's band edges", "program": "VASP 6.6.1 for the supercells and the alignment of the band edges, and our DFT code for the host's permittivities, gap in HSE06 and competing phases, with our own scripts for the search, the relaxations and the size correction", "known_error": "As it's run here, against 10 measured levels of interstitials (all in Si or Ge), this method was 0.08 eV off on average, or 7% of the gap (18% at worst), where guessing mid-gap is 27% off. Any that it didn't find in the gap (2) count as at its edge. That passed our mark. The tests of the method as it's run here weren't blind: the calculation, and our rules for which values count, were refined after results on those cases had been seen, though nothing was fitted to them. Formation energies were checked only for 8 interstitial 3d metals in Si, and were 0.43 eV (16%) from measured ones on average, and mostly too low.", "formation_energies": "They are VASP's, and aren't shifted to our DFT code's, since no repeat in that code gave one. Only one of the host's elements is set by our DFT code's formation energy of the host. VASP's PAW files here are lighter, and on 247 binary compounds such files' formation energies differed from our DFT code's by 2% on average, but by up to 0.6 eV an ion in oxides."}, "values": {"stable_charges": null, "transition_levels": null, "formation_energy_with_fermi_level_at_valence_band_top_eV": null, "formation_energy_with_fermi_level_in_mid_gap_eV": null}}, "HSE06": {"method": {"name": "HSE06 supercell at one k-point, with the atoms relaxed from where r²SCAN left them after a search in PBEsol, and corrected for its size", "program": "Our DFT code, after the semilocal runs in VASP 6.6.1, with our own scripts for the search, the relaxations and the size correction", "known_error": "As it's run here, against 9 measured levels of interstitials (all in Si or Ge), this method was 0.13 eV off on average, or 12% of the gap (28% at worst), where guessing mid-gap is 26% off. Any that it didn't find in the gap (2) count as at its edge. That missed our pass mark, since it lacked over a fifth of the levels. It gave no value for 1 more. The tests of the method as it's run here weren't blind: the calculation, and our rules for which values count, were refined after results on those cases had been seen, though nothing was fitted to them."}, "values": {"stable_charges": null, "transition_levels": null}}, "DD-RSH-CAM": {"method": {"name": "DD-RSH-CAM supercell at one k-point, with the atoms relaxed from where r²SCAN left them after a search in PBEsol, and corrected for its size", "program": "Our DFT code, after the semilocal runs in VASP 6.6.1, with our own scripts for the search, the relaxations and the size correction", "known_error": "As it's run here, against 9 measured levels of interstitials (all in Si or Ge), this method was 0.23 eV off on average, or 20% of the gap (54% at worst), and mostly too high, where guessing mid-gap is 26% off. Any that it didn't find in the gap (2) count as at its edge. That missed our pass mark, since it lacked over a fifth of the levels. It gave no value for 1 more. The tests of the method as it's run here weren't blind: the calculation, and our rules for which values count, were refined after results on those cases had been seen, though nothing was fitted to them."}, "values": {"stable_charges": null, "transition_levels": null}}}, "agreement": "No functional gave this defect settled charges or levels, so there are none to compare. At a charge of −1 their spins differ, with a net moment of 2 μB in r²SCAN and 0 μB in DD-RSH-CAM. At a charge of −2 their spins differ, with a net moment of 3 μB in r²SCAN and 1 μB in DD-RSH-CAM.", "explaining_quantities": {"about": "These are for the first supercell, and the charges that came out stable, except those whose energy is only an estimate. Each functional relaxes from the last one's structure, and stops once it's predicted to gain under 8 meV more (16 in r²SCAN, after its first step), so distances may be a few hundredths of an Å off its own minimum, or still the last one's. One k-point can split bonds that should be equal, by as much as 6% for a soft centre in a narrow gap, and so a splitting of that size doesn't show a real distortion. A guest's move off its site may be false too. Orbitals are Kohn–Sham ones at the supercell's one k-point, which misses the band edges, and count from that functional's own valence-band top with no correction for the cell's charge, so they aren't transition levels. The nearest atoms needn't all be bonded.", "host_band_edges_on_r²SCAN's_structure_with_the_mean_potentials_aligned": {"r²SCAN": {"valence_band_top_eV": 0.0, "conduction_band_bottom_eV": 5.25}, "HSE06": {"valence_band_top_eV": -0.68, "conduction_band_bottom_eV": 5.68}}, "r²SCAN": {"moments_and_shares": "within VASP's atomic spheres", "by_charge": {"+1": {"is_settled": false, "nearest_atoms_Å": {"O": [2.32, 2.32, 2.32, 2.33, 2.4, 2.4, 2.41, 2.41], "Hf": [2.75, 2.75, 2.76, 2.76]}, "largest_move_of_a_host_atom_Å": 0.44, "the_cell's_moment_μB": 0, "highest_filled_orbital": {"eV": -0.1, "percent_on_the_guest": 1}, "lowest_empty_orbital": {"eV": 4.56, "percent_on_the_guest": 18}}, "0": {"is_settled": false, "nearest_atoms_Å": {"O": [2.33, 2.34, 2.34, 2.34, 2.41, 2.41, 2.41, 2.41], "Hf": [2.72, 2.72, 2.73, 2.73]}, "largest_move_of_a_host_atom_Å": 0.44, "the_cell's_moment_μB": 1, "moment_on_the_guest_μB": 0.19, "highest_filled_orbital": {"eV": 4.41, "percent_on_the_guest": 20}, "lowest_empty_orbital": {"eV": 4.98, "percent_on_the_guest": 17}}, "-1": {"is_settled": false, "nearest_atoms_Å": {"O": [2.4, 2.4, 2.4, 2.4, 2.42, 2.42, 2.42, 2.43], "Hf": [2.72, 2.73, 2.73, 2.73]}, "largest_move_of_a_host_atom_Å": 0.53, "the_cell's_moment_μB": 2, "moment_on_the_guest_μB": 0.28, "highest_filled_orbital": {"eV": 4.82, "percent_on_the_guest": 11}, "lowest_empty_orbital": {"eV": 5.06, "percent_on_the_guest": 15}}, "-2": {"is_settled": false, "nearest_atoms_Å": {"O": [2.37, 2.37, 2.38, 2.38, 2.39, 2.39, 2.42, 2.48], "Hf": [2.67, 2.67, 2.77, 2.89]}, "largest_move_of_a_host_atom_Å": 0.64, "the_cell's_moment_μB": 3, "moment_on_the_guest_μB": 0.27, "highest_filled_orbital": {"eV": 4.79, "percent_on_the_guest": 9}, "lowest_empty_orbital": {"eV": 4.98, "percent_on_the_guest": 8}}}}, "DD-RSH-CAM": {"moments_and_shares": "Hirshfeld's and Voronoi's, in our DFT code", "by_charge": {"+1": {"is_settled": false, "nearest_atoms_Å": {"O": [2.31, 2.31, 2.31, 2.32, 2.39, 2.4, 2.4, 2.4], "Hf": [2.75, 2.75, 2.76, 2.76]}, "largest_move_of_a_host_atom_Å": 0.42, "the_cell's_moment_μB": 0, "highest_filled_orbital": {"eV": -0.13, "percent_on_the_guest": 1}, "lowest_empty_orbital": {"eV": 6.71, "percent_on_the_guest": 12}}, "0": {"is_settled": false, "nearest_atoms_Å": {"O": [2.32, 2.32, 2.33, 2.33, 2.4, 2.4, 2.4, 2.41], "Hf": [2.72, 2.72, 2.73, 2.73]}, "largest_move_of_a_host_atom_Å": 0.43, "the_cell's_moment_μB": 1, "moment_on_the_guest_μB": 0.14, "highest_filled_orbital": {"eV": 5.55, "percent_on_the_guest": 14}, "lowest_empty_orbital": {"eV": 7.16, "percent_on_the_guest": 11}}, "-2": {"is_settled": false, "nearest_atoms_Å": {"O": [2.34, 2.34, 2.37, 2.38, 2.41, 2.41, 2.43, 2.49], "Hf": [2.77, 2.77, 2.79, 2.87]}, "largest_move_of_a_host_atom_Å": 0.63, "the_cell's_moment_μB": 1, "moment_on_the_guest_μB": 0.02, "highest_filled_orbital": {"eV": 5.19, "percent_on_the_guest": 4}, "lowest_empty_orbital": {"eV": 7.04, "percent_on_the_guest": 6}}}}}, "structure": {"host": {"relaxed_in": "r²SCAN", "relaxed_by": "our DFT code", "origin_choice": 2, "cell": {"a": 3.576, "c": 5.202}, "sites": [["Hf", "2a", 0.75, 0.25, 0.75], ["O", "4d", 0.25, 0.25, 0.0538]], "starting_structure": "a calculated one from the Materials Project"}, "defect_in_r²SCAN": {"supercell_vectors_Å": [[3.576, 7.153, -5.202], [3.576, 7.153, 5.202], [7.153, -3.576, -5.202]], "the_16_nearest_atoms_from_the_guest_by_charge_Å": {"+1, not settled": [["O", -2.16, 0.03, -0.83], ["O", 0.03, 2.16, 0.86], ["O", -0.01, -2.17, 0.83], ["O", 2.16, 0.0, -0.86], ["O", 0.09, -1.67, -1.72], ["O", 1.69, 0.01, 1.7], ["O", -0.04, 1.7, -1.7], ["O", -1.68, -0.1, 1.72], ["Hf", 1.93, -1.95, 0.03], ["Hf", -1.98, -1.91, 0.0], ["Hf", -1.91, 1.99, 0.02], ["Hf", 1.97, 1.93, -0.04], ["Hf", 0.03, 0.01, -2.92], ["Hf", 0.0, 0.01, 2.93], ["O", -1.86, -0.05, -3.57], ["O", 0.06, -1.87, 3.59]], "0, not settled": [["O", -2.18, 0.03, -0.84], ["O", 0.04, 2.17, 0.87], ["O", -0.02, -2.18, 0.84], ["O", 2.17, -0.02, -0.87], ["O", 1.69, 0.01, 1.71], ["O", 0.09, -1.68, -1.72], ["O", -0.04, 1.7, -1.71], ["O", -1.69, -0.09, 1.73], ["Hf", 1.9, -1.94, 0.02], ["Hf", -1.96, -1.89, 0.0], ["Hf", -1.89, 1.97, 0.02], ["Hf", 1.96, 1.9, -0.03], ["Hf", 0.03, 0.01, -2.92], ["Hf", 0.01, 0.01, 2.92], ["O", -1.87, -0.05, -3.56], ["O", 0.06, -1.88, 3.58]], "-1, not settled": [["O", 2.26, -0.04, -0.79], ["O", -0.05, -2.26, 0.79], ["O", 0.04, 2.26, 0.8], ["O", -2.27, 0.05, -0.8], ["O", -0.27, 1.68, -1.72], ["O", -1.68, -0.27, 1.72], ["O", 0.28, -1.68, -1.73], ["O", 1.68, 0.28, 1.73], ["Hf", 2.02, 1.82, 0.08], ["Hf", 1.82, -2.03, -0.08], ["Hf", -1.82, 2.03, -0.07], ["Hf", -2.03, -1.82, 0.08], ["Hf", 0.0, 0.0, -2.95], ["Hf", 0.0, 0.01, 2.96], ["O", -0.12, -1.93, 3.49], ["O", 1.94, -0.11, -3.5]], "-2, not settled": [["O", -2.24, 0.04, -0.76], ["O", -0.02, -2.25, 0.73], ["O", 2.19, 0.09, -0.92], ["O", 0.16, 2.13, 1.05], ["O", 1.69, -0.15, 1.67], ["O", -0.08, 1.75, -1.62], ["O", -1.69, -0.25, 1.72], ["O", 0.4, -1.66, -1.8], ["Hf", 1.89, -1.88, -0.01], ["Hf", -1.74, 2.03, 0.0], ["Hf", -2.08, -1.83, 0.15], ["Hf", 0.22, 0.1, -2.88], ["Hf", 2.11, 1.98, -0.01], ["Hf", 0.0, 0.16, 2.91], ["O", -1.72, 0.12, -3.43], ["O", -0.18, -1.77, 3.45]]}}}, "notes": {"on all the methods": ["Charges from +1 to −3 were calculated, in a supercell of 60 atoms whose images lie 9.5 Å apart. There, at one mean-value k-point, away from Γ, VASP relaxed eleven defect structures with PBEsol, and then, with r²SCAN, the best at each charge that the defect held. A relaxation stops, often at its first step in the second functional, once it is predicted to gain under 4 meV more in the first or 8 meV in the second (16 after its first step), and that gain is counted. One that runs out of steps may have up to 50 meV left. The size correction (after Kumagai and Oba) uses a static permittivity of 17 to 175 by axis.", "Only its likeliest places were calculated, so a lower one may have been missed.", "A guest that takes a host atom's site, and leaves that atom between the others, can count as this defect too, but the search often misses such forms. The values aren't compared with those of the two as separate defects, which may cost less.", "Every value leaves out spin–orbit coupling, which in r²SCAN hardly changes the host's gap.", "The host was relaxed with its symmetry kept. On a coarser k-mesh that both codes took, VASP's gap with the supercell's PAW files differs from our DFT code's in HSE06 by −0.059 eV (−0.9%), and in DD-RSH-CAM by −0.156 eV (−2.1%). The conduction-band bottom is set by our DFT code's gap, so depths below it from VASP's cells would change by as much against VASP's own.", "DD-RSH-CAM's share of exact exchange comes from the electronic permittivity in r²SCAN, and wasn't made self-consistent. Fitted to the screening in the random-phase approximation on r²SCAN's bands, its inverse range is 1.53 Å⁻¹.", "The search can miss a lower structure. In the quickest 59 settled defects of a random sample, twelve further random starting structures at each charge that they held lowered the least energy at some Fermi level by over 0.1 eV in 8, in r²SCAN's first supercell, and by up to 1.3 eV (26% of that gap). This record's search had no such random structures.", "To scale any error here, 0.1 eV is 1.6% of this crystal's gap in HSE06. The tests and other runs of ours that the methods' notes cite mostly used earlier builds of the programs."], "on r²SCAN": ["The band edges are HSE06's, by our DFT code, 6.4 eV apart, with the top placed by VASP. Aligned by the mean electrostatic potential, HSE06's valence-band top lies 0.68 eV below r²SCAN's, and its conduction-band bottom 0.43 eV above r²SCAN's, whose gap is 5.25 eV with the supercell's settings. Unless it is said below, a deep level stays put while those edges move, so its depth changes by that edge's shift.", "The defect's levels aren't settled, since at a charge of −3 a rearrangement reached the far half of the cell. Started from the same rearrangement, the perfect supercell gains nothing that matters in PBEsol, so the rearrangement is the defect's own, and reaches too far for this cell.", "The study goes on without counting those runs of the defect, so none of the numbers below is settled. That leaves no calculated state at a charge of −3, though one there may be stable. It may lie far lower, so any formation energy below may be far too high, and any charge beyond those that were calculated is a guess. As the Fermi level rises through the gap, the defect's charge goes from +1 to 0, then −1, then −2. (+1/0) lies 5.12 eV above the valence-band top and 1.24 eV below the conduction-band bottom. (0/−1) lies 5.60 eV above the valence-band top and 0.77 eV below the conduction-band bottom. (−1/−2) lies 5.72 eV above the valence-band top and 0.64 eV below the conduction-band bottom. But one of the defect's orbitals is on the border between those that move with their band edge and those that don't, which leaves its level (−1/−2) unsettled. A missing state could only deepen the donor level.", "At a charge of +1, it has 8 O at 2.32 to 2.41 Å and 4 Hf at 2.75 Å. At a charge of 0, with one unpaired electron and 86% of the atoms' spin on one K and four Hf, it has 8 O at 2.33 to 2.41 Å and 4 Hf at 2.73 Å. At a charge of −1, with two unpaired electrons and 83% of the atoms' spin on one K and six Hf, it has 8 O at 2.40 to 2.43 Å and 4 Hf at 2.73 Å. At a charge of −2, with three unpaired electrons and 75% of the atoms' spin on six Hf and one K, it has 8 O at 2.37 to 2.48 Å and 3 Hf at 2.67 to 2.77 Å.", "Formation energy, not settled: 4.91 eV with the Fermi level in mid-gap (1.73 eV at the valence-band top and 5.44 eV at the conduction-band bottom), under the conditions of growth that favour the defect most, with a chemical potential, counted from the element at 0 K, of −0.12 eV for K, in equilibrium with solid Hf₃O (structure by analogy) and solid K₄Hf₅O₁₂ from the Materials Project.", "At a charge of 0 the defect can capture a hole from the valence-band top, which frees 5.12 eV. Its luminescence isn't settled, since its levels aren't, so these numbers are only for information. The atoms then move, by 1.2 amu^½ Å in mass-weighted distance, and give 0.51 eV to phonons, so the emission peaks at 4.62 eV. Of that relaxation, 0.38 eV is the correction for the cell's size, mostly for the ions' polarisation beyond it. The motion and its forces are only those within the cell. By the forces that set off that motion, the phonons' mean energy is 74 meV, and so the Huang–Rhys factor is 6.9. That makes the band 0.45 eV wide at half its height in the cold, and 0.48 eV at 300 K. The two states' parabolas cross 10.5 eV up, which is the classical barrier to capture without light. Any error in HSE06's gap passes into these energies.", "At a charge of −3 at least one starting structure didn't settle, or moved atoms too far out for this cell, and is left out. The spin isn't settled, since with no unpaired electrons the charge of −1 lies only about 0.04 eV higher than with two. At a charge of −1 or −2 the defect has more electrons than its kind usually holds. The extra electrons may be trapped on the host's atoms beside it, and no run shows whether they would be lower if trapped far away.", "These further numbers aren't settled. A state at a charge of −3 isn't counted, since a rearrangement reached the far half of the cell. If it is counted, then by r²SCAN's own states, at +1, 0, −1, −2 and −3, (0/−3) lies 1.08 eV below the conduction-band bottom.", "The chemical potentials rest on energies at 0 K in r²SCAN, by our DFT code, of the elements, the host and any competing phases, each relaxed within its symmetry and searched for lower magnetic states in small cells. Those phases were picked from lists of known and predicted crystals by earlier calculations and learned potentials' estimates, so one may have been missed. Unmeasured cells that seem to be only the host with a little of the guest weren't counted.", "The potentials depend on a compound of which our lists have no measured structure. If it isn't really so stable, the defect would usually cost less.", "Only the nearest neighbours are listed, so longer bonds may be left out."], "on HSE06": ["The defect's levels aren't settled, since at a charge of −3 a rearrangement reached the far half of the cell. Started from the same rearrangement, the perfect supercell gains nothing that matters in PBEsol, so the rearrangement is the defect's own, and reaches too far for this cell. The study goes on without counting those runs of the defect, so none of the numbers below is settled. That leaves no calculated state at a charge of −3, though one there may be stable. It may lie far lower, so any formation energy below may be far too high, and any charge beyond those that were calculated is a guess.", "Our DFT code then relaxed the perfect cell and six of the defect's structures in HSE06, on the same lattice. The perfect cell's atoms moved by up to 0.02 Å, which gained 0.04 eV, and the defect's structures were given the same moves beforehand. The valence-band top and the gap of 6.33 eV are HSE06's by our DFT code for the crystal's own cell, whose atoms were relaxed likewise, but on a k-mesh and with its symmetry kept. That narrowed the gap by 0.03 eV.", "At each structure's end our DFT code searched for a lower electronic state, with the net spin free. The atoms were held in that search, so it can miss a state that is lower only once they have moved. At a charge of −1 the state that counts is that search's, with opposed moments and no net spin, and lies 0.12 eV below the state with two unpaired electrons from which the search began, which is part of its gain on relaxing.", "Its levels in HSE06 aren't settled, since not every run finished soundly.", "Counting from the valence-band top, the study from r²SCAN's energies, in HSE06's gap of 6.37 eV on r²SCAN's structure, has (+1/0) at 5.12 eV; (0/−1) at 5.60 eV; (−1/−2) at 5.72 eV.", "These further numbers aren't settled. A state at a charge of −3 isn't counted, since a rearrangement reached the far half of the cell before the hybrid's own relaxation. A state at a charge of −2 isn't counted, since in the hybrid even the atoms far from the defect moved a long way. If they are counted, then by HSE06's own states, at +1, 0, −1, −2 and −3, (+1/0) lies 0.99 eV below the conduction-band bottom, (0/−3) lies 0.98 eV below the conduction-band bottom and the uncounted state at a charge of −2 misses being stable by 0.62 eV."], "on DD-RSH-CAM": ["The defect's levels aren't settled, since at a charge of −3 a rearrangement reached the far half of the cell. Started from the same rearrangement, the perfect supercell gains nothing that matters in PBEsol, so the rearrangement is the defect's own, and reaches too far for this cell. The study goes on without counting those runs of the defect, so none of the numbers below is settled. That leaves no calculated state at a charge of −3, though one there may be stable. It may lie far lower, so any formation energy below may be far too high, and any charge beyond those that were calculated is a guess.", "Our DFT code then relaxed the perfect cell and six of the defect's structures in DD-RSH-CAM, on the same lattice. The perfect cell's atoms moved by up to 0.02 Å, which gained 0.02 eV, and the defect's structures were given the same moves beforehand. The valence-band top and the gap of 7.35 eV are DD-RSH-CAM's by our DFT code for the crystal's own cell, whose atoms were relaxed likewise, but on a k-mesh and with its symmetry kept. That narrowed the gap by 0.01 eV. DD-RSH-CAM's share of exact exchange falls from 100% at short range to 21% at long range, which is the inverse of the crystal's electronic permittivity, and is half way between at 0.3 Å. Where a band edge is made of d levels whose shell isn't full, DD-RSH-CAM's gap can be far too wide: by 1 to 3 eV in the monoxides from MnO to NiO (Liu et al., 2020, J. Phys.: Condens. Matter 32, 015502). In our tests it is 0.7 eV too wide in TiO₂, whose shell is empty, and in LiCoO₂, whose cobalt has no moment, it is 6.5 eV where HSE06 gives 4.2.", "At each structure's end our DFT code searched for a lower electronic state, with the net spin free. The atoms were held in that search, so it can miss a state that is lower only once they have moved. At a charge of −1 the state that counts is that search's, with opposed moments and no net spin, and lies 0.19 eV below the state with two unpaired electrons from which the search began, which is part of its gain on relaxing. At a charge of −2 the state that counts is that search's, with one unpaired electron, and lies 0.04 eV below the state with three unpaired electrons from which the search began, which is part of its gain on relaxing.", "As the Fermi level rises through the gap, the defect's charge goes from +1 to 0, then −2. (+1/0) lies 6.06 eV above the valence-band top and 1.28 eV below the conduction-band bottom. (0/−2) lies 6.35 eV above the valence-band top and 1.00 eV below the conduction-band bottom. It takes more than one electron at once, but there the charge −1 lies 0.05 eV higher, so near that a negative U isn't shown.", "Counting from the valence-band top, the study from r²SCAN's energies, in HSE06's gap of 6.4 eV, has (+1/0) at 5.12 eV; (0/−1) at 5.60 eV; (−1/−2) at 5.72 eV. That puts (+1/0) 1.24 eV, (0/−1) 0.77 eV and (−1/−2) 0.64 eV below HSE06's conduction-band bottom.", "At a charge of +1, it has 8 O at 2.31 to 2.40 Å and 4 Hf at 2.75 Å. At a charge of 0, with one unpaired electron and 77% of the atoms' spin on four Hf and one K, it has 8 O at 2.32 to 2.41 Å and 4 Hf at 2.73 Å. At a charge of −2, with one unpaired electron and 57% of the atoms' spin on three Hf, it has 8 O at 2.34 to 2.49 Å and 3 Hf at 2.78 Å.", "The defect's own relaxation in DD-RSH-CAM gained 0.01 eV at +1, 0.02 eV at 0, 0.23 eV at −1 and 0.35 eV at −2.", "At a charge of 0 the defect can capture a hole from the valence-band top, which frees 6.06 eV. Its luminescence isn't settled, since its levels aren't, so these numbers are only for information. The atoms then move, by 1.1 amu^½ Å in mass-weighted distance, and give 0.50 eV to phonons, so the emission peaks at 5.56 eV. Of that relaxation, 0.38 eV is the correction for the cell's size, mostly for the ions' polarisation beyond it. The motion and its forces are only those within the cell. By the forces that set off that motion, the phonons' mean energy is 69 meV, and so the Huang–Rhys factor is 7.2. That makes the band 0.44 eV wide at half its height in the cold, and 0.47 eV at 300 K. The two states' parabolas cross 15.4 eV up, which is the classical barrier to capture without light. Any error in DD-RSH-CAM's gap passes into these energies.", "At a charge of −3 at least one starting structure didn't settle, or moved atoms too far out for this cell, and is left out. At a charge of −2 the defect has more electrons than its kind usually holds. The extra electrons may be trapped on the host's atoms beside it, and no run shows whether they would be lower if trapped far away.", "These further numbers aren't settled. A state at a charge of −3 isn't counted, since a rearrangement reached the far half of the cell before the hybrid's own relaxation. If it is counted, then by DD-RSH-CAM's own states, at +1, 0, −1, −2 and −3, (+1/−3) lies 1.29 eV below the conduction-band bottom.", "Only the nearest neighbours are listed, so longer bonds may be left out."]}, "run_times": ["HSE06 single point, with a search for lower states, in our DFT code (60 atoms): 285 s on 8 vCPUs (AMD EPYC).", "HSE06 relaxation, with a search for lower states, in our DFT code, 7 runs (60 to 61 atoms): 189 to 4,619 s each on 8 vCPUs (AMD EPYC, Intel Xeon).", "HSE06 band edges of the host in our DFT code (6 atoms): 10 s on 16 vCPUs (AMD EPYC).", "HSE06 relaxation of the host's own cell in our DFT code (6 atoms): 26 s on 8 vCPUs (Intel Xeon).", "HSE06 band edges of the host in our DFT code (6 atoms): 33 s on 8 vCPUs (Intel Xeon).", "DD-RSH-CAM single point, with a search for lower states, in our DFT code, 2 runs (60 to 61 atoms): 253 to 470 s each on 8 vCPUs (AMD EPYC).", "DD-RSH-CAM relaxation, with a search for lower states, in our DFT code, 8 runs (60 to 61 atoms): 292 to 12,366 s each on 8 vCPUs (AMD EPYC, Intel Xeon).", "DD-RSH-CAM band edges of the host in our DFT code (6 atoms): 11 s on 16 vCPUs (AMD EPYC).", "DD-RSH-CAM relaxation of the host's own cell in our DFT code (6 atoms): 35 s on 8 vCPUs (AMD EPYC).", "DD-RSH-CAM band edges of the host in our DFT code (6 atoms): 24 s on 8 vCPUs (AMD EPYC)."]}